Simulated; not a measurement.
{"formula": "RbAg2ThCl8", "space_group": "P-1", "property": "altermagnetism and spin splitting", "method": {"name": "r²SCAN+rVV10", "program": "dft", "known_error": "Its classing of a given order agreed with a second analysis for all 137 antiferromagnets in our tests, so it is as sure as the calculated order and structure."}, "notes": ["These values belong to the calculated collinear order, which may well not be the real one, and another order would have others.", "The values leave out spin–orbit coupling.", "The remaining notes are on the crystal's structure and ground state.", "r²SCAN+rVV10 can choose the wrong magnetic order, or give one to a crystal that really has none."], "caution": "The crystal's structure or ground state is in some doubt; see the notes after the results.", "structure": {"cell": {"a": 6.403, "b": 6.258, "c": 9.183, "alpha": 99.34, "beta": 108.57, "gamma": 90.71}, "sites": [["Rb", "1a", 0, 0, 0], ["Ag", "2i", 0.4755, 0.3899, 0.8044], ["Th", "1b", 0, 0, 0.5], ["Cl", "2i", 0.2117, 0.489, 0.9571], ["Cl", "2i", 0.2387, 0.3724, 0.525], ["Cl", "2i", 0.2347, 0.8192, 0.3244], ["Cl", "2i", 0.3095, 0.9306, 0.7648]], "relaxed_in": "r²SCAN+rVV10", "starting_structure": "a calculated one from the Alexandria database"}, "values": {"is_altermagnet": false, "largest_spin_moment_within_a_sphere_μB": 0.13}, "ground_state": {"method": "r²SCAN+rVV10", "program": "dft", "energy_above_hull_meV_per_atom": 105, "magnetic_order": "antiferromagnetic"}, "notes_on_the_results": {"notes": ["In the calculated order, spins are opposed in all of the Ag–Ag pairs at 3.54 Å. The real crystal's pattern can be another.", "It isn't an altermagnet, since a translation takes one spin's atoms to the other's, which makes the two spins' bands the same at every k-point. None of the orders that were searched is one.", "The remaining notes are on the crystal's structure and ground state.", "In r²SCAN+rVV10, a gap as narrow as this crystal's is often half the real one, or less."]}}